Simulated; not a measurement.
{"formula": "LaNi2O4", "space_group": "C2/c", "property": "band gap", "method": {"name": "HSE06, without phonons or spin–orbit coupling", "program": "dft", "known_error": "In our tests on 44 magnetic insulators of 3d metals, HSE06 missed the measured gap, mostly an edge of absorption, by 0.7 eV on average, and was usually too wide."}, "notes": ["Those differ slightly, which adds to the error of any difference between the runs, and can by itself fail a check.", "Coordinates of k are in the reciprocal axes of the conventional cell.", "The remaining notes are on the crystal's structure and ground state.", "r²SCAN+U can choose the wrong magnetic order, or give one to a crystal that really has none.", "With a U, an order of the d orbitals can distort a crystal far more than it really does."], "values": {"band_gap_eV": 2.09, "gap_type": "direct", "valence_top_at": "zone-boundary point k = (0, 1, 0)", "conduction_bottom_at": "zone-boundary point k = (0, 1, 0)", "least_direct_gap_eV": 2.09, "sizes_of_the_largest_moments_within_atomic_spheres_μB": {"Ni": 1.67, "O": 0.1}}, "structure": {"cell": {"a": 7.595, "b": 9.852, "c": 5.862, "beta": 129.94}, "sites": [["La", "4e", 0, 0.3708, 0.25], ["Ni", "4a", 0, 0, 0], ["Ni", "4c", 0.25, 0.25, 0], ["O", "8f", 0.1054, 0.1795, 0.5988], ["O", "8f", 0.2143, 0.4338, 0.8058]], "relaxed_in": "r²SCAN+U (U = 2.4 eV on Ni)", "starting_structure": "a guess, made by putting other elements into another crystal's structure, and relaxing or resizing it with learned potentials"}, "ground_state": {"method": "r²SCAN+U", "program": "dft", "energy_above_hull_meV_per_atom": 148, "band_gap_eV": 0.89, "magnetic_order": "ferromagnetic"}, "notes_on_the_results": {"notes": ["Both edges belong to the majority spin.", "HSE06's result is from a start with the d or f orbitals filled another way.", "From the usual start a spin shrank or turned over, and the run ended 2 meV per atom higher, with no atom moved.", "The remaining notes are on the crystal's structure and ground state.", "The crystal's relaxation began in space group I4_1/a with 14 atoms in the primitive cell, and didn't keep that symmetry.", "The gap depends on the magnetic order: on the k-points of the final runs in r²SCAN+U, an order with opposed spins at +1.3 meV per Ni has a gap about 0.4 eV wider than the given order's."]}, "run_times": {"this_property": ["HSE06 single point with band energies, 2 runs (14 atoms, 48 k-points, bands at 3 k-points, spin-polarised): 5.3 to 24 min each on 16 vCPUs (AMD EPYC).", "PBEsol+U single point (14 atoms, 3×3×3 k-mesh, spin-polarised): 18 s on 4 vCPUs (AMD EPYC).", "PBEsol+U search for the lowest filling of the orbitals (14 atoms, 3×3×3 k-mesh, spin-polarised, light settings): 1.9 min on 4 vCPUs (AMD EPYC).", "PBEsol+U single point (14 atoms, 3×3×3 k-mesh, spin-polarised): 10 s on 4 vCPUs (AMD EPYC).", "Together these used 8.0 vCPU-hours."]}}